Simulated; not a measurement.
{"reaction": "[Co(NH₃)₄(H₂O)₂]³⁺ + e⁻ ⇌ [Co(NH₃)₄(H₂O)₂]²⁺", "what": "Reduction of Co(III) with 4 × ammonia, at a net charge of +3, to Co(II), with no proton", "ligand": {"name": "ammonia", "as_a_neutral_molecule": "NH₃", "SMILES_without_its_movable_protons,_and_with_its_donors_numbered": "[NH3:1]"}, "about": "An equilibrium in water at 25 °C and infinite dilution, of the sort that decides what wet etches, cleans and polishes dissolve and keep in solution. A complex here has one central atom, and is given in its lowest form found, with whatever number of bound waters that has. Ions and ligands are crossed to fill series, so many of these species would really precipitate, polymerise or react further, or form too slowly to be seen, and none of that is considered.", "series": ["Reduction of M(III) with 4 × ammonia, at a net charge of +3, to M(II), with no proton", "Reduction of Co(III) with 4 × L, at a net charge of +3, to Co(II), with no proton", "Reduction of Co(III) with n × ammonia, at a net charge of +3, to Co(II), with no proton", "Reduction of Co(III) with 4 × ammonia, at a net charge of q, to Co(II), with no proton"], "method": {"solvent": "There are two models of the water, both inside a continuum. The fuller one gives each solute 12 explicit outer waters, beyond any that are bound to its centre. The other has no outer waters. The continuum has no hydrogen bonds, and hydrates small or highly charged ions too weakly, so without outer waters a reaction that neutralises charge is often too favourable by many powers of ten.", "structures": "The learned potential OrbMol-v2, with a cheap continuum and corrections from DFT, searched the number of bound waters, the donors, the protons' places, the shape and the conformation. The lowest forms were then relaxed in B3LYP-D4 by PySCF, in C-PCM water with SMD's radii, with def2-SVP on H to F, def2-TZVP on heavier atoms (less the main groups' f functions), and diffuse functions on N, chalcogens and halogens. They were ranked by their free energy in ωB97M-V, the main method, less 8 kJ/mol for each bound water, which is our estimate of its gain from outer waters. The lowest was given outer waters, as were any close second and any likely form with one or two more bound waters, which may last only among outer ones. The lowest of those was then taken, by that method and the potential's vibrations, or by DFT's own where those were in doubt. It's used in every method. The model with no outer waters uses the form from which that cluster was begun, which needn't be its own lowest. Except under its clusters, a species is described below as it is with no outer waters.", "outer_waters": "The learned potential searched about 250 arrangements of the outer waters on that form, and B3LYP-D4 relaxed the whole of the likeliest cluster in which the solute keeps its protons and ligands. Its vibrations are from one-sided differences of DFT's forces, less the potential's estimate of their anharmonic error. A solute X has the chemical potential of X(H₂O)₁₂, less that of (H₂O)₁₂ at a twelfth of the liquid's concentration. One minimum so stands for the liquid's many arrangements. Bound waters may come off as it relaxes, which leaves more than 12 outer ones, and those further ones are subtracted at water's own chemical potential. The solute's conformation isn't searched again among the waters, so it may keep an inner hydrogen bond that they would really open. A free ligand, or an ion with only water's ligands, usually has the mean of two or three independent searches. Any CCSD(T) value with outer waters is ωB97M-V's, plus what CCSD(T) changes in the reaction without them, in which each proton is for this counted as H₃O⁺ less H₂O. There is none if a species has another form among the waters.", "free_energies": "All methods share the terms for nuclear motion: a rigid rotor with B3LYP-D4's unscaled harmonic vibrations, from differences of its forces, with Grimme's free-rotor entropy for modes under about 100 cm⁻¹. Small imaginary wavenumbers, which waters' nearly free turns often give, count as real. The terms include the spin's multiplicity and the symmetry number, which for a complex and its clusters is that of its donors on the nearest ideal polyhedron, halved if it's chiral and its ligand isn't. A linear complex has the whole molecule's, if that is larger. Other forms, conformers and orbital degeneracy aren't counted. Solutes are at 1 mol/L, and water is the pure liquid.", "stand_ins": "So it searched again, with a closed-shell element standing in for the centre, for the forms of [Co(NH₃)₄(H₂O)₂]³⁺. DFT relaxed both results with the real element, and the second was taken if it was clearly lower or a new form.", "energies": "Final energies are single points by PySCF, in the def2-TZVPD basis with density fitting, in SMD's continuum of water at 25 °C, with SMD18's radii for Br and I and at least 2 Å for each metal. Elements past Kr have def2's scalar-relativistic core potentials, and there is no other relativity, no spin–orbit coupling and no counterpoise correction. The second continuum is C-PCM, with 1.2 times the van der Waals radii (1.32 Å for H, and at least 2.4 Å for metals) and no surface tensions. The values in a vacuum are on the same structures. There most ions with two or more negative charges don't bind their last electrons, which only the basis holds in. Open shells are unrestricted. Several fillings of the centre's open shell were tried where its levels lie close. ", "water": "With outer waters, a water molecule's chemical potential is the step from (H₂O)₁₂ to (H₂O)₁₃, by the means of about 16 searches of each. Without them, it's that of one molecule in the continuum, at 55.34 mol/L.", "protons": "With outer waters, the proton's chemical potential is calculated, as the step from (H₂O)₁₂ to H⁺(H₂O)₁₂. Without them it isn't calculated: its hydration free energy is −1112.5 kJ/mol, which Tissandier and colleagues derived from measurements (as given by Kelly, Cramer and Truhlar, J. Phys. Chem. B 111, 408).", "electrons": "The electron is at the standard hydrogen electrode, with H₂ gas at 1 bar calculated in the same method.", "properties": "Charges, spins and Wiberg's bond orders are of ωB97M-V's orbitals in SMD, in intrinsic atomic orbitals that are built on the free atoms' Hartree–Fock orbitals. The frontier levels are that calculation's too, where the lowest empty one is often a diffuse state, and the dipole is about the centre of mass.", "tests": "Of 464 species that were searched again with twice the starts, 13 came out over 14 kJ/mol lower with outer waters, which is 2.5 powers of ten in a constant, and 13 as much higher. The largest fall was 25 kJ/mol. Of 925 searches of outer waters on ions that had several, 1 ended over 25 kJ/mol above their middle one, or the lower of two. Such a stray is left out, but wouldn't be noticed in a complex with a ligand, which nearly always has only one. In 189 reactions with no outer waters, ωB97M-V/def2-QZVPPD was 2.9 kJ/mol from the main method on average (4.2% of their free energies' mean size). In 189 reactions with no outer waters, ωB97M-V by Psi4 was 0.9 kJ/mol from the main method on average (1.3% of their free energies' mean size).", "runs": "The runs below include those on rival forms, whose warnings needn't apply to the forms that are used."}, "results": [{"model": "with 12 outer waters", "equation": "[Co(NH₃)₄(H₂O)₂]³⁺ + e⁻ ⇌ [Co(NH₃)₄(H₂O)₂]²⁺", "known_error": "Against 76 potentials that were measured, or follow from measured constants, ωB97M-V's values with 12 outer waters were 0.20 V off on average (34% of their mean size), with a mean error of +0.12. The other methods' average misses were: PBE0-D3(BJ) 0.19, r²SCAN-D4 0.31, CCSD(T) 0.08 (on 12). Between like-charged cases that differ only in the ion or the ligand, the 104 changes were off by 35% of their measured mean size, and 96% of the 83 of 0.2 V or more had the right sign. Within one oxidation state, the 46 changes were off by 14% of their measured mean size, and 100% of the 35 of 0.2 V or more had the right sign. The check of ωB97M-V, whose marks were 0.3 V, 50% and 85%, was passed. For the 11 with this case's charges, the mean error was +0.10, with a standard deviation of 0.11. For the 7 with this ion, the mean error was +0.07, with a standard deviation of 0.13. For the 5 with this ligand, the mean error was +0.09, with a standard deviation of 0.03.", "scatter": "Independent searches of one solute's outer waters scatter by about 6 kJ/mol, which here is a standard deviation of about 0.08 in the value.", "standard potential against the hydrogen electrode, in V": {"ωB97M-V": 0.8, "PBE0-D3(BJ)": 0.97, "r²SCAN-D4": 0.1}, "agreement": "The 3 methods agree in sign, and span 0.87, or 109% of ωB97M-V's value. They share the structures and the model of the water, whose errors aren't in that spread."}, {"model": "with no outer waters", "equation": "[Co(NH₃)₄(H₂O)₂]³⁺ + e⁻ ⇌ [Co(NH₃)₄(H₂O)₂]²⁺", "known_error": "Against 76 potentials that were measured, or follow from measured constants, ωB97M-V's values with no outer waters were 0.47 V off on average (83% of their mean size), with a mean error of +0.43. The other methods' average misses were: PBE0-D3(BJ) 0.36, r²SCAN-D4 0.27, LC-ωPBE-D3(BJ) 0.44, CCSD(T) 0.29 (on 12). Between like-charged cases that differ only in the ion or the ligand, the 104 changes were off by 29% of their measured mean size, and 99% of the 83 of 0.2 V or more had the right sign. Within one oxidation state, the 46 changes were off by 18% of their measured mean size, and 100% of the 35 of 0.2 V or more had the right sign. The check of ωB97M-V, whose marks were 0.3 V, 50% and 85%, was missed. For the 11 with this case's charges, the mean error was +0.71, with a standard deviation of 0.29. For the 7 with this ion, the mean error was +0.54, with a standard deviation of 0.31. For the 5 with this ligand, the mean error was +0.44, with a standard deviation of 0.12.", "standard potential against the hydrogen electrode, in V": {"ωB97M-V": 1.31, "PBE0-D3(BJ)": 1.27, "r²SCAN-D4": 0.45, "LC-ωPBE-D3(BJ)": 1.01}, "agreement": "The 4 methods agree in sign, and span 0.86, or 66% of ωB97M-V's value. They share the structures and the model of the water, whose errors aren't in that spread.", "in_another_continuum": {"ωB97M-V in C-PCM": 1.7}}], "free_energy's_parts_kJ_per_mol, with H₂ as the reductant": {"ωB97M-V energy in a vacuum": -30.6, "ωB97M-V SMD solvation": 1087.7, "the protons' cited hydration": -1112.5, "B3LYP-D4 nuclear motion, with spin and symmetry": -71.4, "total with no outer waters": -126.9, "ωB97M-V change to the model with outer waters": 49.8, "total with 12 outer waters": -77.1}, "species": [{"species": "[Co(NH₃)₄(H₂O)₂]³⁺", "spin": "singlet", "spins_tried": ["singlet", "quintet"], "coordination_number": 6, "shape": "octahedral", "opposite_each_other": ["H₂O and NH₃", "H₂O and NH₃", "NH₃ and NH₃"], "bonds_to_the_centre": [{"donor": "NH₃", "B3LYP-D4_lengths_Å": [1.931, 1.932, 1.962, 1.965], "ωB97M-V_bond_orders": [0.49, 0.49, 0.41, 0.41]}, {"donor": "H₂O", "B3LYP-D4_lengths_Å": [1.981, 1.981], "ωB97M-V_bond_orders": [0.27, 0.27]}], "ωB97M-V_charges_e": {"Co": 1.36, "NH₃, on average": 0.32, "H₂O, on average": 0.19}, "most_positive_proton": {"on": "O", "ωB97M-V_charge_e": 0.45, "B3LYP-D4_bond_length_Å": 0.973}, "ωB97M-V_levels_eV": {"highest filled": -12.53, "lowest empty": -0.466}, "ωB97M-V_dipole_D": 3.52, "ωB97M-V_SMD_solvation_energy_kJ_per_mol": -1903.4, "B3LYP-D4_zero_point_energy_kJ_per_mol": 558.8, "symmetry_number": 2, "searched": {"relaxations by the learned potential": 1320, "constitutions ranked by DFT": 27, "forms that DFT began to relax": 37}, "B3LYP-D4_harmonic_wavenumbers_cm⁻¹": "68 86 102 112 140 152 206 226 233 253 290 290 302 306 321 388 409 467 492 507 512 545 603 729 739 778 793 813 815 838 846 850 864 1311 1330 1335 1363 1578 1580 1582 1584 1590 1593 1594 1596 1611 1643 3430 3431 3434 3438 3533 3534 3538 3538 3540 3542 3543 3544 3715 3721 3786 3790", "B3LYP-D4_atoms_Å": "Co 0.000 0.000 0.000; N 0.250 -1.844 0.631; H 0.350 -2.498 -0.152; H -0.553 -2.163 1.184; H 1.075 -1.967 1.228; N -0.289 1.829 -0.648; H 0.319 2.530 -0.213; H -0.119 1.864 -1.658; H -1.255 2.138 -0.495; N -0.007 0.594 1.838; H -0.886 0.324 2.293; H 0.081 1.611 1.933; H 0.754 0.179 2.386; N 1.907 0.287 -0.126; H 2.206 1.142 0.355; H 2.182 0.387 -1.110; H 2.464 -0.480 0.263; O -1.964 -0.250 -0.036; O -0.023 -0.574 -1.896; H -2.318 -1.139 0.141; H -0.913 -0.836 -2.191; H 0.571 -1.296 -2.166; H -2.514 0.359 0.487", "its_clusters_with_outer_waters": [{"hydrogen_bonds_given_to_the_outer_waters": 9, "hydrogen_bonds_taken_from_them": 0, "ωB97M-V_charge_on_them_e": 0.55, "B3LYP-D4_bonds_to_the_centre_Å": {"NH₃": [1.939, 1.939, 1.965, 1.974], "H₂O": [1.96, 1.967]}, "ωB97M-V_chemical_potential_less_that_with_no_outer_waters_kJ_per_mol": -37.0}], "the_first_cluster's_B3LYP-D4_atoms_Å": "Co 0.000 0.000 0.000; N 0.744 -1.724 0.611; H 1.676 -1.916 0.236; H 0.146 -2.499 0.312; H 0.820 -1.784 1.629; N -0.765 1.689 -0.649; H -0.261 2.506 -0.283; H -0.692 1.718 -1.670; H -1.759 1.792 -0.423; N 0.226 0.742 1.778; H -0.540 0.405 2.367; H 0.197 1.764 1.796; H 1.118 0.459 2.215; N 1.741 0.664 -0.535; H 1.837 1.660 -0.287; H 1.824 0.591 -1.553; H 2.544 0.162 -0.128; O -1.766 -0.646 0.578; O -0.223 -0.703 -1.816; H -1.982 -1.579 0.281; H -1.161 -0.918 -2.068; H 0.330 -1.509 -2.032; H -2.511 -0.102 0.209; O 1.474 3.440 0.500; H 2.066 3.291 1.280; H 1.825 4.227 0.058; O 2.886 0.064 2.777; H 3.162 -0.404 3.579; H 3.379 -0.352 2.029; O 1.619 -3.440 -4.995; H 0.981 -4.094 -5.324; H 1.517 -2.681 -5.591; O -4.392 -4.438 1.015; H -5.253 -4.441 0.566; H -4.581 -4.075 1.895; O 4.101 -0.821 0.519; H 4.005 -1.675 0.035; H 5.002 -0.512 0.341; O -3.658 0.720 -0.759; H -4.573 0.636 -0.453; H -3.557 0.065 -1.488; O -2.791 -1.306 -2.397; H -2.831 -2.063 -1.757; H -3.033 -1.660 -3.265; O 1.234 -2.847 -2.349; H 2.111 -2.922 -1.907; H 1.379 -3.049 -3.306; O -2.467 -3.025 -0.353; H -3.158 -3.530 0.137; H -1.734 -3.658 -0.567; O 3.111 2.811 2.608; H 2.855 3.189 3.463; H 3.058 1.832 2.732; O -0.412 -4.629 -1.082; H 0.100 -5.013 -0.354; H 0.216 -4.025 -1.551; O 3.618 -3.123 -0.931; H 4.362 -3.325 -1.521; H 3.533 -3.909 -0.365"}, {"species": "[Co(NH₃)₄(H₂O)₂]²⁺", "spin": "quartet", "spins_tried": ["quartet", "doublet"], "ωB97M-V_⟨S²⟩": 3.755, "coordination_number": 6, "shape": "octahedral", "opposite_each_other": ["H₂O and NH₃", "H₂O and NH₃", "NH₃ and NH₃"], "bonds_to_the_centre": [{"donor": "NH₃", "B3LYP-D4_lengths_Å": [2.159, 2.161, 2.162, 2.166], "ωB97M-V_bond_orders": [0.2, 0.2, 0.2, 0.2]}, {"donor": "H₂O", "B3LYP-D4_lengths_Å": [2.212, 2.223], "ωB97M-V_bond_orders": [0.13, 0.12]}], "ωB97M-V_charges_e": {"Co": 1.38, "NH₃, on average": 0.12, "H₂O, on average": 0.07}, "ωB97M-V_spin_on_the_centre": 2.77, "most_positive_proton": {"on": "O", "ωB97M-V_charge_e": 0.428, "B3LYP-D4_bond_length_Å": 0.97}, "ωB97M-V_levels_eV": {"highest filled": -9.404, "lowest empty": 0.564}, "ωB97M-V_dipole_D": 3.21, "ωB97M-V_SMD_solvation_energy_kJ_per_mol": -815.7, "B3LYP-D4_zero_point_energy_kJ_per_mol": 524.0, "symmetry_number": 2, "searched": {"relaxations by the learned potential": 1320, "constitutions ranked by DFT": 20, "forms that DFT began to relax": 35}, "other_forms": [{"form": "[Co(NH₃)₄]²⁺", "spin": "quartet", "shape": "tetrahedral", "donors": {"NH₃": 4}, "free_energy_above_it_with_no_outer_waters_kJ_per_mol": {"ωB97M-V": -1.7, "PBE0-D3(BJ)": -13.3, "r²SCAN-D4": -5.7, "LC-ωPBE-D3(BJ)": -18.4}}, {"form": "[Co(NH₃)₄(H₂O)₂]²⁺", "spin": "doublet", "shape": "octahedral", "donors": {"NH₃": 4, "H₂O": 2}, "free_energy_above_it_with_no_outer_waters_kJ_per_mol": {"ωB97M-V": 31.0, "PBE0-D3(BJ)": 39.1, "r²SCAN-D4": 10.8, "LC-ωPBE-D3(BJ)": 14.8}}], "B3LYP-D4_harmonic_wavenumbers_cm⁻¹": "63i 9 39 51 63 97 99 117 128 135 137 156 160 163 172 216 232 305 318 348 354 363 378 482 488 501 527 535 542 557 568 573 581 1185 1187 1189 1193 1581 1586 1588 1588 1589 1590 1591 1591 1594 1594 3450 3451 3451 3453 3561 3563 3563 3565 3565 3566 3566 3567 3753 3757 3832 3835", "B3LYP-D4_atoms_Å": "Co 0.000 0.000 0.000; N -1.052 -1.861 0.324; H -2.068 -1.738 0.329; H -0.808 -2.308 1.211; H -0.851 -2.548 -0.408; N -0.674 0.086 -2.057; H -1.656 -0.183 -2.161; H -0.137 -0.539 -2.663; H -0.585 1.023 -2.458; N -1.683 1.148 0.721; H -2.297 0.614 1.342; H -1.382 1.970 1.251; H -2.272 1.497 -0.040; N 1.227 1.748 -0.318; H 1.988 1.570 -0.977; H 1.665 2.071 0.549; H 0.699 2.541 -0.690; O 1.838 -1.143 -0.507; O 0.767 -0.090 2.073; H 2.208 -0.959 -1.385; H 1.774 -2.110 -0.458; H 0.239 -0.608 2.702; H 1.664 -0.456 2.134", "forms_compared_with_outer_waters": {"about": "Each is from its own search, and as DFT left it. Their free energies are by ωB97M-V and the learned potential's vibrations, and are unsure by about 10 kJ/mol. ", "forms": [{"form": "[Co(NH₃)₄(H₂O)₂]²⁺", "spin": "quartet", "shape": "octahedral", "donors": {"NH₃": 4, "H₂O": 2}, "free_energy_kJ_per_mol": 0}, {"form": "[Co(NH₃)₄(H₂O)₂]²⁺", "spin": "doublet", "shape": "octahedral", "donors": {"NH₃": 4, "H₂O": 2}, "free_energy_kJ_per_mol": 31}, {"form": "[Co(NH₃)₄]²⁺", "spin": "quartet", "shape": "tetrahedral", "donors": {"NH₃": 4}, "free_energy_kJ_per_mol": 37}]}, "its_clusters_with_outer_waters": [{"hydrogen_bonds_given_to_the_outer_waters": 8, "hydrogen_bonds_taken_from_them": 2, "ωB97M-V_charge_on_them_e": 0.27, "B3LYP-D4_bonds_to_the_centre_Å": {"NH₃": [2.15, 2.159, 2.159, 2.182], "H₂O": [2.229, 2.243]}, "ωB97M-V_chemical_potential_less_that_with_no_outer_waters_kJ_per_mol": 5.7}], "the_first_cluster's_B3LYP-D4_atoms_Å": "Co 0.000 0.000 0.000; N -0.709 -1.964 0.631; H -1.485 -1.933 1.295; H 0.040 -2.488 1.088; H -1.017 -2.530 -0.165; N -0.592 -0.360 -2.045; H -1.312 0.315 -2.327; H -0.985 -1.292 -2.189; H 0.184 -0.265 -2.703; N -1.871 0.893 0.603; H -2.431 0.267 1.185; H -1.743 1.753 1.139; H -2.444 1.134 -0.211; N 0.935 1.865 -0.522; H 1.644 1.749 -1.248; H 1.407 2.294 0.276; H 0.260 2.556 -0.869; O 1.941 -1.044 -0.415; O 0.777 0.407 2.049; H 1.795 -1.763 -1.076; H 2.190 -1.536 0.413; H 0.668 -0.347 2.680; H 1.748 0.596 2.038; O -2.762 1.801 -2.277; H -2.279 2.610 -1.981; H -3.468 2.121 -2.857; O 4.784 -1.352 2.743; H 4.876 -1.424 3.705; H 4.377 -0.466 2.587; O -1.735 4.410 1.332; H -2.647 4.205 1.589; H -1.169 3.835 1.908; O 2.530 -2.566 1.758; H 2.644 -3.416 1.270; H 3.410 -2.290 2.110; O -0.097 2.878 2.886; H 0.161 1.962 2.616; H -0.376 2.802 3.810; O 0.759 -1.800 3.670; H -0.052 -2.331 3.668; H 1.362 -2.240 3.021; O 3.469 0.960 1.994; H 3.741 0.978 1.039; H 3.713 1.825 2.358; O -1.225 -3.716 -1.948; H -1.711 -3.570 -2.775; H -1.428 -4.632 -1.701; O -1.265 3.864 -1.290; H -1.466 4.093 -0.346; H -1.205 4.710 -1.758; O 2.645 -4.714 0.062; H 2.072 -5.467 0.270; H 2.215 -4.267 -0.706; O 4.001 0.702 -0.654; H 4.834 0.234 -0.816; H 3.296 0.008 -0.697; O 1.474 -3.240 -1.983; H 0.506 -3.428 -2.050; H 1.830 -3.349 -2.877"}], "run_times": ["a search by a learned potential (OrbMol-v2, with a cheap continuum), with single points by B3LYP-D4 in C-PCM water in PySCF, 7 runs (23 to 26 atoms): 157 to 286 s each on 16 vCPUs (AMD EPYC, Intel Xeon).", "relaxation of the likeliest forms by B3LYP-D4 in C-PCM water, in PySCF, 9 runs (23 to 26 atoms): 453 to 2,358 s each on 8 vCPUs (AMD EPYC, Intel Xeon).", "a search by a learned potential (OrbMol-v2, with a cheap continuum), with single points and forces by B3LYP-D4 in C-PCM water in PySCF, 4 runs (23 to 26 atoms): 157 to 366 s each on 16 vCPUs (AMD EPYC, Intel Xeon).", "a search by a learned potential (OrbMol-v2, with a cheap continuum and a closed-shell stand-in for the centre), with single points and forces by B3LYP-D4 in C-PCM water in PySCF (23 atoms): 269 s on 16 vCPUs (Intel Xeon).", "a search by a learned potential (OrbMol-v2, with a cheap continuum), with single points by B3LYP-D4 in C-PCM water in PySCF (3 atoms): 18 s on 8 vCPUs (AMD EPYC).", "relaxation of the likeliest forms by B3LYP-D4 in C-PCM water, in PySCF (3 atoms): 17 s on 4 vCPUs (AMD EPYC).", "vibrations by B3LYP-D4 in C-PCM water, in PySCF, 2 runs (2 to 3 atoms): 5 to 7 s each on 4 vCPUs (AMD EPYC).", "def2-TZVPD single points in PySCF, in four functionals in SMD water, and in ωB97M-V also in C-PCM and a vacuum, 17 runs (2 to 23 atoms): 5 to 958 s each on 4 vCPUs (AMD EPYC, Intel Xeon).", "vibrations by B3LYP-D4 in C-PCM water, in PySCF, 4 runs (17 to 23 atoms): 226 to 644 s each on 16 vCPUs (AMD EPYC).", "a search of outer waters by a learned potential (OrbMol-v2, with a cheap continuum), 4 runs (53 to 59 atoms): 975 to 1,239 s each on 32 vCPUs (AMD EPYC).", "relaxation with outer waters by B3LYP-D4 in C-PCM water, in PySCF, 4 runs (53 to 59 atoms): 1,412 to 2,356 s each on 16 vCPUs (AMD EPYC, Intel Xeon).", "vibrations with outer waters by B3LYP-D4 in C-PCM water, in PySCF, 6 runs (59 atoms): 1,569 to 2,859 s each on 32 vCPUs (AMD EPYC, Intel Xeon).", "def2-TZVPD single points in PySCF, in three functionals in SMD water, 4 runs (53 to 59 atoms): 1,543 to 1,745 s each on 16 vCPUs (AMD EPYC).", "relaxation by B3LYP-D4 in C-PCM water, in PySCF (2 atoms): 17 s on 4 vCPUs (AMD EPYC)."]}